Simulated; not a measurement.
{"formula": "Co2VO3(PO4)", "space_group": "Cm", "property": "magnetic ordering temperature, exchange couplings and magnons", "method": {"name": "r²SCAN+U (U = 2.3 eV on Co and 1 eV on V) fit to collinear orders' energies, with a classical Monte Carlo", "program": "The DFT code and UppASD 6.0.2", "known_error": "On oxides and fluorides with a U it was mostly too low, and came within a quarter of the measured ordering temperature for 7 of 9 in our first test but only 1 of 11 in a second, where it gave 0.1 to 2 times the measured one, and it was far too high for a ferromagnetic iodide."}, "notes": ["These values belong to the calculated collinear order, which may well not be the real one, and another order would have others.", "The couplings are from the energies of collinear orders, with the relaxed crystal held. 22 runs were made, in cells of up to 22 atoms. The k-meshes have 36 to 80 points.", "The model leaves out anisotropy, which can hold a collinear order against a small gain.", "The Curie–Weiss temperature is much rougher than an ordering temperature, and can have the wrong sign where couplings compete.", "A coupling's neighbours are the number of such pairs that an atom of its first site has, on average.", "With the same couplings, quantum spins S would have mean-field and Curie–Weiss temperatures (S + 1)/S times as large as these classical ones.", "With a U the couplings and magnons may still be too strong. Classical spins order too low, which can hide that in the temperature.", "The remaining notes are on the crystal's structure and ground state.", "In our tests on oxides, the gap in r²SCAN with a U missed measured ones by 0.5 eV on average, and was about as often too wide as too narrow.", "r²SCAN+U can choose the wrong magnetic order, or give one to a crystal that really has none."], "caution": "Some of these results are doubtful; see the notes after them.", "values": {"curie_temperature_K": null, "mean_field_temperature_K": null, "curie_weiss_temperature_K": 18, "model_keeps_the_order": false, "magnon_bandwidth_meV": null, "mean_spins_with_what_they_induce_μB": {"Co": 3.0}, "chief_couplings": [{"pair": "Co–Co", "distance_Å": 3.21, "neighbours": 1, "J_meV": 2.24}, {"pair": "Co–Co", "distance_Å": 3.34, "neighbours": 2, "J_meV": 1.09}, {"pair": "Co–Co", "distance_Å": 4.77, "neighbours": 2, "J_meV": -0.05}, {"pair": "Co–Co", "distance_Å": 5.22, "neighbours": 2, "J_meV": 0.39}, {"pair": "Co–Co", "distance_Å": 5.22, "neighbours": 1, "J_meV": 0.09}, {"pair": "Co–Co", "distance_Å": 5.28, "neighbours": 2, "J_meV": 0.04}, {"pair": "Co–Co", "distance_Å": 5.28, "neighbours": 2, "J_meV": 0.0}, {"pair": "Co–Co", "distance_Å": 5.75, "neighbours": 2, "J_meV": 0.1}, {"pair": "Co–Co", "distance_Å": 6.63, "neighbours": 2, "J_meV": -0.59}, {"pair": "Co–Co", "distance_Å": 6.63, "neighbours": 2, "J_meV": 0.18}, {"pair": "Co–Co", "distance_Å": 7.07, "neighbours": 2, "J_meV": -0.06}, {"pair": "Co–Co", "distance_Å": 7.07, "neighbours": 2, "J_meV": 0.0}]}, "structure": {"cell": {"a": 6.364, "b": 8.432, "c": 4.773, "beta": 102.69}, "sites": [["Co", "4b", 0, 0.1906, 0], ["V", "2a", 0.2526, 0, 0.5962], ["P", "2a", 0.722, 0, 0.4071], ["O", "2a", 0.1181, 0, 0.2426], ["O", "2a", 0.5227, 0, 0.5426], ["O", "2a", 0.9134, 0, 0.6725], ["O", "4b", 0.2224, 0.3501, 0.2265], ["O", "4b", 0.2575, 0.171, 0.7883]], "relaxed_in": "r²SCAN+U (U = 2.3 eV on Co and 1 eV on V)", "starting_structure": "a calculated one from the Open Quantum Materials Database"}, "ground_state": {"method": "r²SCAN+U", "program": "dft", "energy_above_hull_meV_per_atom": 9, "magnetic_order": "ferromagnetic", "kind_of_order_is_decided_in_this_method": false}, "notes_on_the_results": {"notes": ["They are fitted to E = −Σ J e·e over pairs of unit vectors, so a positive J favours parallel spins. There are 13 couplings, out to 7.1 Å, which take in those of longer bonds. Of the couplings, 1 is too small to tell from none, and taken as none. The fit has no separate term for one bond within that reach. The fit misses the energies by 0.00 meV per spin, where those energies span 5.4 meV per spin.", "All of one atom's couplings add up to: Co +4.55 meV.", "Cooled in UppASD, the model ends in another collinear order, 0.05 meV per spin below this order. That gain is 2.2% of the cooled state's energy. In that state the Co–Co pairs at 5.22 Å that are parallel in this order have a mean cosine of −0.33, and the Co–Co pairs at 6.63 Å that are parallel in this order have a mean cosine of −1.00.", "In a classical Monte Carlo (UppASD) the cooled state orders at 7.7 K, against 18 K in mean field. Since that state isn't the collinear order that was calculated, neither of its temperatures is given as a value.", "The remaining notes are on the crystal's structure and ground state.", "The magnetic order is undecided, since the lowest states are too close to rank with confidence."]}, "run_times": {"this_property": ["r²SCAN+U single point, 11 runs (spin-polarised): from 20 s (11 atoms, 80 k-points) to 51 s (22 atoms, 45 k-points) on 4 vCPUs (AMD EPYC), summing to 8.0 min.", "r²SCAN+U single point, 11 runs (22 atoms, spin-polarised): from 14 s (40 k-points) to 25 s (48 k-points) on 16 vCPUs (AMD EPYC), summing to 3.8 min.", "UppASD, classical Heisenberg Monte Carlo temperature scan with the model's ground state (2 spins and 22 couplings per cell, supercells of some thousands of spins): 27 s on 16 vCPUs (Intel Xeon).", "Together these used 99 vCPU-minutes."]}}